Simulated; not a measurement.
{"formula": "Na7Al2Sb5", "space_group": "P2_1/m", "property": "Bader charges", "method": {"name": "r²SCAN+rVV10, with Bader's analysis of the density", "program": "our DFT code", "known_error": "In our tests on over 100 crystals, our DFT code's and VASP's mean charges of an element differed by 0.01 e in the median, and by about 0.3 e at most, in perchlorates, where our DFT code's match a calculation with all the electrons."}, "notes": ["Sites are numbered by element in the order of the structure's list, and are given only where an element's atoms differ by 0.05 e or more.", "A Bader charge is not an oxidation state: in a salt it's usually smaller, and in an alloy it also counts how the atoms share the space.", "Our own script averages the atoms' charges, and gives any maximum of the density on a bond between two like atoms of a non-metal or metalloid to those atoms.", "The values leave out spin–orbit coupling.", "The remaining notes are on the crystal's structure and ground state.", "Without spin–orbit coupling, a narrow gap in r²SCAN+rVV10 of a compound of Sb, Te, Hg or Tl can be too wide as well as too narrow."], "structure": {"cell": {"a": 7.67, "b": 13.512, "c": 8.141, "beta": 118.08}, "sites": [["Na", "2e", 0.0609, 0.25, 0.2617], ["Na", "2e", 0.2702, 0.25, 0.8582], ["Na", "2e", 0.5995, 0.25, 0.4061], ["Na", "4f", 0.3081, 0.5763, 0.8826], ["Na", "4f", 0.3906, 0.0747, 0.5842], ["Al", "4f", 0.0877, 0.589, 0.1603], ["Sb", "2e", 0.6952, 0.25, 0.8396], ["Sb", "4f", 0.0294, 0.6023, 0.4634], ["Sb", "4f", 0.2776, 0.0796, 0.1517]], "relaxed_in": "r²SCAN+rVV10", "starting_structure": "a calculated one from the Materials Project"}, "values": {"mean_charges_e": {"Na": 0.81, "Al": 1.62, "Sb": -1.78}, "charges_of_unlike_sites_e": {"Sb1": -2.02, "Sb2": -1.41, "Sb3": -2.03}, "mean_basin_volumes_Å3": {"Na": 10.7, "Al": 11.5, "Sb": 54.8}}, "ground_state": {"method": "r²SCAN+rVV10", "program": "our DFT code", "energy_above_hull_meV_per_atom": 0, "magnetic_order": "none"}, "run_times": {"this_property": ["Our DFT code, r²SCAN+rVV10 single point with Bader charges (28 atoms, 60 k-points): 35 s on 16 vCPUs (AMD EPYC)."]}}